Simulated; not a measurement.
{"formula": "Mg2Al2Te2Se3", "space_group": "P-3m1", "property": "band gap under pressure", "method": {"name": "r²SCAN+rVV10, from cells of slightly less and more volume with the shape and atoms relaxed, at 0 K", "program": "dft", "known_error": "In our tests of r²SCAN on nine mostly stiff crystals without moments, the gap's dE/d ln V was on average 1.0 eV from the measured one and its dE/dP 7 meV per GPa, though a soft crystal's error per GPa can be many times that."}, "notes": ["Its molecules, chains or layers are only weakly bound to one another, so the modulus, and any slope per GPa, is rough.", "The slopes leave out spin–orbit coupling, which can change them.", "The remaining notes are on the crystal's structure and ground state.", "The gap in r²SCAN+rVV10 is typically 20 to 30% too narrow, by our tests.", "With spin–orbit coupling a gap in r²SCAN+rVV10 is usually too narrow, so it needn't be nearer the real one than the gap without."], "caution": "Some of these results are doubtful; see the notes after them.", "values": {"gap_slope_with_pressure_meV_per_GPa": -47.9, "gap_slope_with_log_volume_eV": 1.55, "least_direct_gap_slope_with_log_volume_eV": 0.7, "hydrostatic_bulk_modulus_GPa": 32.3}, "structure": {"cell": {"a": 4.038, "c": 16.566}, "sites": [["Mg", "2d", "1/3", "2/3", 0.0943], ["Al", "2d", "1/3", "2/3", 0.6854], ["Te", "2d", "1/3", "2/3", 0.3907], ["Se", "1a", 0, 0, 0], ["Se", "2d", "1/3", "2/3", 0.8241]], "relaxed_in": "r²SCAN+rVV10", "starting_structure": "a calculated one, made by putting other elements into a structure from the Materials Project or the Crystallography Open Database and relaxing it with the learned potential PET-OMat"}, "ground_state": {"method": "r²SCAN+rVV10", "program": "dft", "energy_above_hull_meV_per_atom": 3, "band_gap_eV": 2.2, "band_gap_with_spin_orbit_eV": 2.05, "magnetic_order": "none"}, "notes_on_the_results": {"notes": ["With 2% less and more volume (steps of 0.02 in ln V), and the shape and atoms relaxed, the pressure changes by +0.73 and −0.56 GPa, which is a bulk modulus of 32.3 GPa. Each 1% of volume changes a by 0.22% and c by 0.55%.", "The r²SCAN+rVV10 gap changes by −29 meV when squeezed and by +33 meV when stretched, so dE/d ln V is 1.55 eV and dE/dP is −47.9 meV per GPa.", "The least direct gap changes by −13 meV when squeezed and by +15 meV when stretched, so its dE/d ln V is 0.70 eV and its dE/dP is −21.7 meV per GPa.", "A slope of under 1 eV in the volume is within the method's error, so even its sign is unsure."]}, "run_times": {"this_property": ["r²SCAN+rVV10 relaxation in a fixed cell, 7 runs (9 atoms, 225 k-points): from 11 s (3 steps) to 16 s (6 steps) on 16 vCPUs (AMD EPYC), summing to 88 s.", "r²SCAN+rVV10 single point with band energies, 3 runs (9 atoms, 72 k-points, bands at 27 k-points): 9 to 11 s each on 4 vCPUs (AMD EPYC), summing to 30 s.", "Together these used 25 vCPU-minutes."]}}